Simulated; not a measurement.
{"step": "CHCHCHCHC* → CHCHCHC* + CH*", "face": "Ru(0001)", "about": "Part of a network of reactions for the thermal atomic layer deposition of Ru on itself. The slab was cut from the crystal at rev-vdW-DF2's lattice (a = 2.711, c = 4.276 Å), and is 6.4 Å thick, with its lowest 50% of atoms held. In rev-vdW-DF2's tests of this slab with Cl, CO and an adatom, a finer k-mesh than the energies' moved an energy of adsorption by up to 0.01 eV (0.5%), a wider cell (where the site was the same) by 0.01 eV (0.6%), and more held layers by 0.07 eV (3.3%), where the percentages are of those energies' mean size.", "method": "Plane-wave PAW DFT in our DFT code. rev-vdW-DF2 made the structures and vibrations, from starts that learned potentials proposed, and r²SCAN+rVV10, optB88-vdW and RPBE are single points on those structures. optB88-vdW is close kin to rev-vdW-DF2, so their agreement shows little, and RPBE has no dispersion, so it binds large fragments too weakly. A star marks what is adsorbed. Each fragment is alone in its cell on a clean face, where a film that grows is crowded and rough. Energies are electronic, with no zero-point energy unless they say so. The slab is Ru64, with its lowest 32 atoms held, in a cell of 1.02 nm² by 22.5 Å, with a dipole correction. Its k-mesh is 2×2 shifted for structures and 3×3 shifted for energies, which are extrapolated from a Gaussian smearing of 0.2 eV. Each energy had a search for lower electronic states. rev-vdW-DF2's also tested for a magnet, and the other methods have spin only where it found one. Wavenumbers are with the slab held still, so by the reduced mass the stretch of a bond to one of its atoms is too low, by up to about half where that atom is much the lighter. Reactants and products are each at their lowest found, and apart, from runs that aren't among those timed here. Atoms count as bonded within 1.22 times the sum of their covalent radii plus 0.1 Å, and hollows of different stacking aren't told apart.", "search": "The learned potential PET-MAD began 18 scans and 40 guesses with the bonds half made, and refined the lowest, which it also tried at 24 other places. Another learned potential climbed from 32 copies of the lowest tops. DFT tried 2 of the lowest paths, and a lower one may exist. Moves between sites and conformers are taken to be faster than the step. One calculator jumped between all these structures, which is the likely cause of any warning on its trajectory's energy.", "known_errors": ["Against 15 barriers of small molecules on Ru, Rh, Ir and NiAl, derived from measurements (three are those of functionals that match molecular beams, one of them RPBE), the mean absolute error was 0.41 eV (46% of the mean size) in rev-vdW-DF2, 0.50 (55%) in r²SCAN+rVV10, 0.35 (39%) in optB88-vdW and 0.16 (18%) in RPBE. On average rev-vdW-DF2 put the 7 from the gas 0.56 eV (77%) too low, the 5 splittings on the surface 0.29 eV (31%) too low and the 3 recombinations 0.28 eV (22%) too high. In rev-vdW-DF2, 29 differences between them of over 0.2 eV (0.87 on average) were 58% off, and 86% had the right sign. So rev-vdW-DF2 missed our pass mark (0.2 eV and 25%, with differences under 50% off and 85% right in sign). RPBE met it. Trends between faces are barely tested. No measured case had a halogen, a precursor or a large ligand, or was on Mo or a silicide.", "A random 162 steps were searched again on PET-MAD alone, about three times as hard and from another seed. In rev-vdW-DF2 its top was over 0.1 eV lower (about 14% of a typical barrier) in 24, and that much higher in 11. Only 10 of the lower ones were converged saddles that lead to the products, and those were at most 0.5 eV lower.", "As a test of the program alone, VASP made r²SCAN+rVV10 single points on the same structures for 1099 steps of smaller fragments without spin. Its barriers differed from our DFT code's by a mean 0.004 eV (0.6% of their mean size), and by at most 0.03."], "outcome": "The top is a saddle that was converged on DFT's forces, with a negative curvature along its mode. DFT relaxations from its two sides gave the structures before and after it. Those could stop at 0.05 eV/Å, so either may be a shelf and no true minimum.", "top_above_the_reactants_eV": {"rev-vdW-DF2": 1.15, "r²SCAN+rVV10": 1.23, "optB88-vdW": 1.13, "RPBE": 1.14, "range": "0.10 eV, 9% of their mean size (0.10 eV without RPBE)"}, "reaction_energy_eV": {"rev-vdW-DF2": -0.15, "r²SCAN+rVV10": -0.19, "optB88-vdW": -0.11, "RPBE": -0.12, "range": "0.08 eV, 56% of their mean size (0.08 eV without RPBE)", "signs": "agree"}, "rates": {"about": "By transition-state theory, at kT/h over the highest in free energy of the top and the two sides, with no tunnelling, diffusion or count of equivalent paths. Where two fragments meet, a constant is per site, and is to be multiplied by both coverages. The adsorbate's atoms vibrate harmonically on a rigid slab, with imaginary modes and those under 50 cm⁻¹ raised to that, which understates the entropy of what is loosely bound.", "°C": [200, 300, 400], "forward": {"rev-vdW-DF2_zero_point_change_to_the_top_eV": -0.07, "rev-vdW-DF2_prefactor_over_the_top_at_300_°C_per_s": "9.8e+12", "log10_rate_constant_per_s": {"rev-vdW-DF2": [1.4, 3.5, 5.0], "r²SCAN+rVV10": [0.5, 2.7, 4.3], "optB88-vdW": [1.6, 3.6, 5.1], "RPBE": [1.5, 3.6, 5.0], "range": [1.1, 0.9, 0.8], "range_without_RPBE": [1.1, 0.9, 0.8]}}, "backward": {"rev-vdW-DF2_zero_point_change_to_the_top_eV": 0.04, "rev-vdW-DF2_prefactor_over_the_top_at_300_°C_per_s": "8.7e+12", "log10_rate_constant_per_s": {"rev-vdW-DF2": [-1.3, 1.2, 2.9], "r²SCAN+rVV10": [-2.7, 0.1, 2.0], "optB88-vdW": [-0.7, 1.7, 3.4], "RPBE": [-0.9, 1.5, 3.2], "range": [2.0, 1.6, 1.4], "range_without_RPBE": [2.0, 1.6, 1.4]}}}, "in_rev-vdW-DF2": {"apart": {"CHCHCHCHC*": "C to 3 Ru (×2); C to 1 Ru (×2); H to 1 Ru", "CH*": "C to 3 Ru", "CHCHCHC*": "C to 3 Ru (×2); C to 1 Ru (×2)"}, "along_the_path": {"before": {"eV_against_the_top_on_the_structures_mesh": -1.14, "parting_C6–C8_Å": 1.44, "bonded": "C to 3 Ru (×2); C to 1 Ru (×2); H to 1 Ru"}, "top": {"eV_against_the_top_on_the_structures_mesh": 0.0, "parting_C6–C8_Å": 2.01, "bonded": "C to 3 Ru (×2); C to 1 Ru (×3)"}, "after": {"eV_against_the_top_on_the_structures_mesh": -0.77, "parting_C6–C8_Å": 2.82, "bonded": "C to 3 Ru (×2); C to 1 Ru (×2); C to 2 Ru"}}, "at_the_top": {"bonds_to_the_slab_Å": {"C1–Ru(s)": [1.98, 1.99, 2.12], "C2–Ru(s)": [2.22], "C4–Ru(s)": [2.48], "C6–Ru(s)": [1.99], "C8–Ru(s)": [2.04, 2.06, 2.09]}, "own_bonds_Å": {"C1–C2": 1.42, "C2–H3": 1.09, "C2–C4": 1.43, "C4–H5": 1.1, "C4–C6": 1.43, "C6–H7": 1.1, "C8–H9": 1.1}, "bader_charge_e": -1.03, "bader_charges_e": {"C1": -0.47, "C2": -0.07, "H3": 0.06, "C4": -0.09, "H5": 0.06, "C6": -0.17, "H7": 0.06, "C8": -0.49, "H9": 0.09}, "work_function_eV": {"clean": 5.3, "with_it": 4.51}, "d_band_centre_of_the_bonded_atoms_when_clean_eV": -1.46, "largest_move_of_a_slab_atom_Å": 0.15, "wavenumbers_cm-1": "386i 147 200 289 339 414 454 478 502 538 580 626 717 751 795 868 896 961 1108 1165 1214 1344 1376 2970 2996 3014 3048", "structure_Å": "C1 0.00 0.00 1.30; C2 -0.09 1.08 2.22; H3 -1.01 1.23 2.80; C4 0.95 2.04 2.39; H5 0.71 2.85 3.10; C6 2.31 1.97 1.96; H7 3.06 2.38 2.65; C8 2.81 0.11 1.40; H9 2.98 -0.11 2.47; Ru(s) -1.37 -0.74 0.07; Ru(s) 0.02 1.76 0.11; Ru(s) 1.44 -0.72 0.14; Ru(s) 2.80 1.69 0.05; Ru(s) 4.17 -0.70 0.07"}}, "run_times": ["a search for a fragment's poses with the learned potential PET-MAD (73 atoms): 201 s on 16 vCPUs (AMD EPYC).", "a search for a step's saddles with the learned potential PET-MAD (73 atoms): 555 s on 16 vCPUs (AMD EPYC).", "rev-vdW-DF2 search for a saddle and its ends in our DFT code, with the learned potential PET-MAD choosing the steps, 2 runs (73 atoms): 318 to 332 s each on 16 vCPUs (AMD EPYC).", "rev-vdW-DF2 relaxation of a slab in our DFT code (64 atoms): 29 s on 16 vCPUs (AMD EPYC).", "rev-vdW-DF2 single point on a slab in our DFT code, with a search for lower electronic states, 3 runs (64 to 73 atoms): 16 to 310 s each on 16 vCPUs (AMD EPYC).", "r²SCAN+rVV10 single point on a slab in our DFT code, with a search for lower electronic states, 2 runs (64 to 73 atoms): 95 to 130 s each on 16 vCPUs (AMD EPYC).", "optB88-vdW single point on a slab in our DFT code, with a search for lower electronic states, 2 runs (64 to 73 atoms): 32 to 44 s each on 16 vCPUs (AMD EPYC).", "RPBE single point on a slab in our DFT code, with a search for lower electronic states, 2 runs (64 to 73 atoms): 24 to 31 s each on 16 vCPUs (AMD EPYC).", "searches for saddles and their ends with a learned potential, and not DFT (73 atoms): 16 s on one shared H100.", "rev-vdW-DF2 force constants of an adsorbate by finite differences in our DFT code, 2 runs (73 atoms): 242 to 300 s each on 16 vCPUs (AMD EPYC)."]}